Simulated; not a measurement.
{"step": "cyclo[CH(SiCl3)CHCHCHCH]* → cyclo[CH(SiCl2)CHCHCHCH]* + Cl*", "face": "CoSi₂(111)", "about": "Part of a network of reactions for the thermal atomic layer deposition of CoSi2 on itself. The slab was cut from the crystal at rev-vdW-DF2's lattice (a = 5.349 Å), and is 10.7 Å thick, with its lowest 50% of atoms held and Si outermost. In rev-vdW-DF2 it had the lowest surface energy of 18 endings of 9 low-index faces that aren't polar, each in its smallest cell, at chemical potentials midway between those of the film's equilibria with its two neighbouring solids. In rev-vdW-DF2's tests of this slab with Cl, CO and an adatom, a finer k-mesh than the energies' moved an energy of adsorption by up to 0.02 eV (1.6%), a wider cell (where the site was the same) by 0.01 eV (1.2%), and more held layers by 0.09 eV (7.5%), where the percentages are of those energies' mean size.", "method": "Plane-wave PAW DFT in our DFT code. rev-vdW-DF2 made the structures and vibrations, from starts that learned potentials proposed, and r²SCAN+rVV10, optB88-vdW and RPBE are single points on those structures. optB88-vdW is close kin to rev-vdW-DF2, so their agreement shows little, and RPBE has no dispersion, so it binds large fragments too weakly. A star marks what is adsorbed. Each fragment is alone in its cell on a clean face, where a film that grows is crowded and rough. Energies are electronic, with no zero-point energy unless they say so. The slab is Co36Si72, with its lowest 54 atoms held, in a cell of 1.12 nm² by 30 Å, with a dipole correction. Its k-mesh is 2×2 shifted for structures and 3×3 shifted for energies, which are extrapolated from a Gaussian smearing of 0.2 eV. Each energy had a search for lower electronic states. rev-vdW-DF2's also tested for a magnet, and the other methods have spin only where it found one. Wavenumbers are with the slab held still, so by the reduced mass the stretch of a bond to one of its atoms is too low, by up to about half where that atom is much the lighter. Reactants and products are each at their lowest found, and apart, from runs that aren't among those timed here. For a metal complex that any cycle doses, a whole silane, H2, O2, O3 and N2O, that is only among the forms in which it lands from the gas. Free molecules and solids were relaxed in rev-vdW-DF2 too, in cells and meshes of their own, and each method has one cutoff for them and the slab. Atoms count as bonded within 1.22 times the sum of their covalent radii plus 0.1 Å, and hollows of different stacking aren't told apart.", "search": "The learned potential PET-MAD began 18 scans and 40 guesses with the bonds half made, and refined the lowest, which it also tried at 24 other places. Another learned potential climbed from 32 copies of the lowest tops. DFT tried 3 of the lowest paths, and a lower one may exist. Moves between sites and conformers are taken to be faster than the step. One calculator jumped between all these structures, which is the likely cause of any warning on its trajectory's energy.", "known_errors": ["Against 15 barriers of small molecules on Ru, Rh, Ir and NiAl, derived from measurements (three are those of functionals that match molecular beams, one of them RPBE), the mean absolute error was 0.41 eV (46% of the mean size) in rev-vdW-DF2, 0.50 (55%) in r²SCAN+rVV10, 0.35 (39%) in optB88-vdW and 0.16 (18%) in RPBE. On average rev-vdW-DF2 put the 7 from the gas 0.56 eV (77%) too low, the 5 splittings on the surface 0.29 eV (31%) too low and the 3 recombinations 0.28 eV (22%) too high. In rev-vdW-DF2, 29 differences between them of over 0.2 eV (0.87 on average) were 58% off, and 86% had the right sign. So rev-vdW-DF2 missed our pass mark (0.2 eV and 25%, with differences under 50% off and 85% right in sign). RPBE met it. Trends between faces are barely tested. No measured case had a halogen, a precursor or a large ligand, or was on Mo or a silicide.", "A random 162 steps were searched again on PET-MAD alone, about three times as hard and from another seed. In rev-vdW-DF2 its top was over 0.1 eV lower (about 14% of a typical barrier) in 24, and that much higher in 11. Only 10 of the lower ones were converged saddles that lead to the products, and those were at most 0.5 eV lower.", "As a test of the program alone, VASP made r²SCAN+rVV10 single points on the same structures for 1099 steps of smaller fragments without spin. Its barriers differed from our DFT code's by a mean 0.004 eV (0.6% of their mean size), and by at most 0.03."], "outcome": "The top is a saddle that was converged on DFT's forces, with a negative curvature along its mode. DFT relaxations from its two sides gave the structures before and after it. Those could stop at 0.05 eV/Å, so either may be a shelf and no true minimum.", "top_above_the_reactants_eV": {"rev-vdW-DF2": 1.21, "r²SCAN+rVV10": 1.27, "optB88-vdW": 1.25, "RPBE": 1.29, "range": "0.08 eV, 6% of their mean size (0.06 eV without RPBE)"}, "top_above_the_free_molecule_eV": {"rev-vdW-DF2": 0.44, "r²SCAN+rVV10": 0.39, "optB88-vdW": 0.39, "RPBE": 1.67, "range": "1.28 eV, 177% of their mean size (0.05 eV without RPBE)", "signs": "agree"}, "reaction_energy_eV": {"rev-vdW-DF2": -0.72, "r²SCAN+rVV10": -1.06, "optB88-vdW": -0.5, "RPBE": 0.01, "range": "1.07 eV, 187% of their mean size (0.56 eV without RPBE)", "signs": "too near zero to tell"}, "rates": {"about": "By transition-state theory, at kT/h over the highest in free energy of the top and the two sides, with no tunnelling, diffusion or count of equivalent paths. Where two fragments meet, a constant is per site, and is to be multiplied by both coverages. The adsorbate's atoms vibrate harmonically on a rigid slab, with imaginary modes and those under 50 cm⁻¹ raised to that, which understates the entropy of what is loosely bound.", "°C": [200, 300, 400], "forward": {"rev-vdW-DF2_zero_point_change_to_the_top_eV": -0.03, "rev-vdW-DF2_prefactor_over_the_top_at_300_°C_per_s": "6.4e+12", "log10_rate_constant_per_s": {"rev-vdW-DF2": [0.2, 2.5, 4.0], "r²SCAN+rVV10": [-0.4, 1.9, 3.6], "optB88-vdW": [-0.2, 2.1, 3.7], "RPBE": [-0.7, 1.7, 3.4], "range": [0.9, 0.8, 0.6], "range_without_RPBE": [0.6, 0.6, 0.4]}}, "backward": {"rev-vdW-DF2_zero_point_change_to_the_top_eV": -0.02, "rev-vdW-DF2_prefactor_over_the_top_at_300_°C_per_s": "3.8e+14", "log10_rate_constant_per_s": {"rev-vdW-DF2": [-5.8, -2.2, 0.4], "r²SCAN+rVV10": [-10.1, -5.7, -2.6], "optB88-vdW": [-4.0, -0.6, 1.7], "RPBE": [1.0, 3.5, 5.2], "range": [11.1, 9.2, 7.8], "range_without_RPBE": [6.1, 5.1, 4.3]}}, "from_the_gas": {"about": "Of an ideal gas that is trapped at every collision, and then either leaves or takes this step, on 15 sites a nm².", "collisions_per_site_and_s_at_10_Pa": [5700.0, 5200.0, 4800.0], "log10_chance_per_collision": {"rev-vdW-DF2": [-10.1, -9.2, -8.4], "r²SCAN+rVV10": [-9.7, -8.8, -8.1], "optB88-vdW": [-9.6, -8.7, -8.1], "RPBE": [-23.3, -20.0, -17.7], "range": [13.7, 11.3, 9.6], "range_without_RPBE": [0.5, 0.5, 0.3]}}}, "in_rev-vdW-DF2": {"apart": {"cyclo[CH(SiCl3)CHCHCHCH]*": "C to 1 Si", "Cl*": "Cl to 1 Co and 1 Si", "cyclo[CH(SiCl2)CHCHCHCH]*": "Si to 1 Si; C to 1 Si (×2); C to 1 Co (×2)"}, "along_the_path": {"before": {"eV_against_the_top_on_the_structures_mesh": -1.23, "parting_Si2–Cl3_Å": 2.05, "bonded": "C to 1 Si"}, "top": {"eV_against_the_top_on_the_structures_mesh": 0.0, "parting_Si2–Cl3_Å": 2.32, "bonded": "Cl to 1 Co"}, "after": {"eV_against_the_top_on_the_structures_mesh": -1.16, "parting_Si2–Cl3_Å": 3.47, "bonded": "Si to 1 Si; Cl to 1 Co and 1 Si"}}, "at_the_top": {"bonds_to_the_slab_Å": {"Cl3–Co(s)": [2.38]}, "own_bonds_Å": {"Cl1–Si2": 2.07, "Si2–Cl3": 2.32, "Si2–Cl4": 2.08, "Si2–C5": 1.92, "C5–C7": 1.49, "C7–C9": 1.36, "C9–C11": 1.45, "C5–C13": 1.5, "C11–C13": 1.36}, "bader_charge_e": -0.18, "bader_charges_e": {"Cl1": -0.73, "Si2": 2.41, "Cl3": -0.59, "Cl4": -0.72, "C5": -0.62, "C7": -0.05, "C9": -0.02, "C11": -0.02, "C13": -0.07}, "work_function_eV": {"clean": 5.15, "with_it": 4.91}, "d_band_centre_of_the_bonded_atoms_when_clean_eV": -1.26, "largest_move_of_a_slab_atom_Å": 0.22, "wavenumbers_cm-1": "107i 29 35 38 61 65 94 103 120 132 148 184 203 233 269 397 467 526 547 676 698 745 799 812 904 921 936 955 994 1016 1076 1101 1164 1267 1364 1445 1548 2921 3111 3121 3134 3144", "structure_Å": "Cl1 0.00 0.00 3.08; Si2 -2.06 0.10 2.94; Cl3 -2.55 -1.92 1.91; Cl4 -2.80 -0.65 4.72; C5 -2.63 1.94 2.93; H6 -2.22 2.36 1.99; C7 -2.10 2.60 4.15; H8 -1.04 2.75 4.35; C9 -3.15 3.00 4.91; H10 -3.08 3.53 5.86; C11 -4.39 2.63 4.26; H12 -5.39 2.81 4.66; C13 -4.11 2.01 3.08; H14 -4.82 1.58 2.37; Co(s) -2.35 -2.03 -0.46"}}, "notes": ["cyclo[CH(SiCl3)CHCHCHCH]* is taken as it lands from the gas, with no full bond from its Si to the slab. A form with one may be much lower, and may be the one in which it lands on another face.", "In RPBE the reactant lies above the free molecule at this structure, so that method's rates here mean little."], "run_times": ["a search for a fragment's poses with the learned potential PET-MAD (122 atoms): 1,243 s on 16 vCPUs (AMD EPYC).", "a search for a step's saddles with the learned potential PET-MAD (122 atoms): 1,507 s on 16 vCPUs (AMD EPYC).", "rev-vdW-DF2 search for a saddle and its ends in our DFT code, with the learned potential PET-MAD choosing the steps, 2 runs (122 atoms): 1,072 to 1,199 s each on 16 vCPUs (AMD EPYC).", "rev-vdW-DF2 relaxation of a slab in our DFT code (108 atoms): 32 s on 16 vCPUs (AMD EPYC).", "rev-vdW-DF2 single point on a slab in our DFT code, with a search for lower electronic states, 3 runs (108 to 122 atoms): 27 to 486 s each on 16 vCPUs (AMD EPYC).", "r²SCAN+rVV10 single point on a slab in our DFT code, with a search for lower electronic states, 2 runs (108 to 122 atoms): 159 to 257 s each on 16 vCPUs (AMD EPYC).", "optB88-vdW single point on a slab in our DFT code, with a search for lower electronic states, 2 runs (108 to 122 atoms): 43 to 93 s each on 16 vCPUs (AMD EPYC).", "RPBE single point on a slab in our DFT code, with a search for lower electronic states, 2 runs (108 to 122 atoms): 38 to 59 s each on 16 vCPUs (AMD EPYC).", "searches for saddles and their ends with a learned potential, and not DFT (122 atoms): 29 s on one shared H100.", "rev-vdW-DF2 force constants of an adsorbate by finite differences in our DFT code, 3 runs (122 atoms): 554 to 945 s each on 16 vCPUs (AMD EPYC)."]}